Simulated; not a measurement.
{"formula": "SrMg5Ge3", "space_group": "Cmcm", "property": "relaxed structure and formation energy", "method": {"name": "r²SCAN", "program": "dft", "known_error": "On alloys and other crystals with few anions or none in our tests, it missed measured formation enthalpies by 0.05 eV per atom and volumes by 1.5% on average. Its competing phases and elements may have used any of our builds. Put on one zero, their energies agreed within 0.13 meV per atom in nine of ten, but about one magnetic run in fifty ended in another state."}, "notes": ["A learned potential took the relaxation's first steps, and DFT finished it. No distortion of lower symmetry was looked for, except any that an order of spins or orbitals brings, so the crystal may be unstable against one.", "The hull is built from a list of measured and predicted phases of these elements, in the same method. Most of those were relaxed by a learned potential and then loosely by DFT, which in a few left the potential's cell as it was.", "A label such as Mg1 counts that element's sites, in the structure's order.", "The formation energy is relative to fcc Sr (ferromagnetic in r²SCAN, unlike the real metal; the moments lower that metal by about 8 meV per Sr atom), hcp Mg and diamond Ge.", "Our list of phases has no other structure of this formula, so none was compared."], "caution": "Some of these results are doubtful; see the notes after them.", "structure": {"cell": {"a": 4.421, "b": 14.655, "c": 12.8}, "sites": [["Sr", "4c", 0, 0.1428, 0.25], ["Mg", "4a", 0, 0, 0], ["Mg", "8f", 0, 0.1944, 0.5648], ["Mg", "8f", 0, 0.449, 0.1389], ["Ge", "4c", 0, 0.9065, 0.25], ["Ge", "8f", 0, 0.3761, 0.5555]], "relaxed_in": "r²SCAN", "before_relaxation": {"source": "a calculated one from the Alexandria database", "space_group": "Cmcm", "cell": {"a": 4.438, "b": 14.725, "c": 12.94}, "sites": [["Sr", "4c", 0, 0.142, 0.25], ["Mg", "4a", 0, 0, 0], ["Mg", "8f", 0, 0.195, 0.5649], ["Mg", "8f", 0, 0.448, 0.1395], ["Ge", "4c", 0, 0.9038, 0.25], ["Ge", "8f", 0, 0.377, 0.5562]]}}, "values": {"formation_energy_eV_per_atom": -0.383, "energy_above_hull_meV_per_atom": 65, "cohesive_energy_eV_per_atom": 2.83, "band_gap_eV": 0.0, "states_at_fermi_level_per_eV_per_atom": 0.03, "unenhanced_sommerfeld_coefficient_mJ_per_K2_per_mol_of_atoms": 0.07, "density_g_per_cm3": 3.42, "volume_Å3_per_atom": 23.04, "magnetic_order": "none", "dimensions_of_bonding": 3, "is_polar": false, "nearest_neighbours_Å": {"Mg–Ge": 2.67, "Mg–Mg": 2.85, "Sr–Ge": 3.34}, "neighbours": {"Sr": "5 Ge (4 at 3.34 and 1 at 3.46 Å) and 12 Mg at 3.82 to 4.10 Å", "Mg1": "6 Mg (4 at 2.93 and 2 at 2.97 Å), 6 Ge (4 at 2.95 and 2 at 3.48 Å) and 2 Sr at 3.82 Å", "Mg2": "4 Ge (1 at 2.67, 1 at 2.79 and 2 at 2.89 Å), 5 Mg (1 at 2.97, 2 at 3.19 and 2 at 3.21 Å) and 3 Sr (2 at 4.03 and 1 at 4.10 Å)", "Mg3": "4 Ge (2 at 2.70, 1 at 2.71 and 1 at 2.78 Å) and 5 Mg (1 at 2.85, 2 at 2.93 and 2 at 3.19 Å)", "Ge1": "8 Mg (4 at 2.70, 2 at 2.79 and 2 at 3.48 Å) and 1 Sr at 3.46 Å", "Ge2": "7 Mg at 2.67 to 2.95 Å and 2 Sr at 3.34 Å"}, "shortest_distances_of_other_pairs_Å": {"Ge–Ge": 3.9}, "lowest_mixture_of_other_formulas": [{"formula": "Mg2Ge", "space_group": "Fm-3m", "share_of_atoms": 0.667, "formation_energy_eV_per_atom": -0.351, "structure_is_from": "the Materials Project"}, {"formula": "SrMgGe", "space_group": "P4/nmm", "share_of_atoms": 0.333, "formation_energy_eV_per_atom": -0.64, "structure_is_by_analogy": true}], "energy_above_that_mixture_meV_per_atom": 65}, "notes_on_the_results": {"notes": ["The states at the Fermi level are averaged over about 0.1 eV. Its bands overlap so little that this average may be what gives it most of them, so they and the Sommerfeld coefficient are only rough.", "No moments survive from a start with parallel spins.", "It has no gap, as the valence and conduction bands overlap, by at least 0.08 eV.", "Its bands, in r²SCAN, touch or overlap only slightly, and that functional can close a real gap."]}, "run_times": {"relaxation_and_ground_state": ["The learned potential PET-MAD, first guess at the structure, which DFT may not use (18 atoms): 14 s on 4 vCPUs (AMD EPYC).", "r²SCAN single point, 2 runs (18 atoms): 19 s (24 k-points, spin-polarised) and 24 s (96 k-points, light settings) on 4 vCPUs (Intel Xeon).", "r²SCAN single point, 2 runs (18 atoms): 12 s (96 k-points, spin-polarised, light settings) and 20 s (240 k-points) on 16 vCPUs (Intel Xeon).", "r²SCAN relaxation (18 atoms, 96 k-points, 4 steps): 19 s on 16 vCPUs (Intel Xeon).", "r²SCAN single point with band energies, 3 runs (18 atoms, 108 k-points): from 18 s (bands at 23 k-points) to 21 s (bands at 19 k-points) on 16 vCPUs (Intel Xeon), summing to 59 s.", "Together these used 33 vCPU-minutes."]}}